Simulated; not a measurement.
{"formula": "RbCr3S5", "space_group": "C2/m", "property": "surface energy and band edges", "of": {"face": "(2 0 -1)", "terminations": ["half a plane of CrS2, with Rb at 1.48 Å and S at 2.16 Å beneath it as cut", "half a plane of CrS2, with Rb at 1.49 Å and CrS at 2.24 Å beneath it as cut"]}, "method": {"name": "r²SCAN on a slab, with HSE06 for the band edges that are marked so", "program": "dft"}, "notes": ["The cut leaves half of one plane on each side, and a face that ends in a whole plane can have very different values.", "The cut breaks 10.6 Rb–S (3.28 to 3.71 Å) and 5.3 Cr–S (2.37 to 2.44 Å) bonds per nm², for the two new faces together.", "The slab's two sides differ, so its energy and stress are their means, and any pair of numbers is in the order of the terminations.", "The slab is bare and stoichiometric. A learned potential (PET-OMat) chose its cut and starting positions, from which r²SCAN relaxed it, with its middle held.", "The remaining notes are on the crystal's structure and ground state.", "r²SCAN can choose the wrong magnetic order, or give one to a crystal that really has none."], "caution": "Some of these results are doubtful; see the notes after them.", "values": {"mean_surface_energy_J_per_m2": null, "ionisation_energy_eV": null, "electron_affinity_eV": null}, "structure": {"cell": {"a": 19.538, "b": 3.533, "c": 12.197, "beta": 123.03}, "sites": [["Rb", "4i", 0.246, 0, 0.3332], ["Cr", "2a", 0, 0, 0], ["Cr", "2c", 0, 0, 0.5], ["Cr", "4i", 0.3363, 0, 0.1112], ["Cr", "4i", 0.486, 0, 0.731], ["S", "4i", 0.0755, 0, 0.8936], ["S", "4i", 0.0912, 0, 0.4175], ["S", "4i", 0.2427, 0, 0.8836], ["S", "4i", 0.4207, 0, 0.8476], ["S", "4i", 0.425, 0, 0.3494]], "relaxed_in": "r²SCAN", "starting_structure": "a calculated one from the Materials Project", "slab": {"atoms": 108, "thickness_A": 28.0, "surface_cell": {"a": 3.53, "b": 21.38, "gamma": 90.0}}}, "ground_state": {"method": "r²SCAN", "program": "dft", "energy_above_hull_meV_per_atom": 0, "magnetic_order": "antiferromagnetic", "kind_of_order_is_decided_in_this_method": false}, "notes_on_the_results": {"notes": ["The slab, or the cell that it's set against, may not have kept the crystal's state of spins and orbitals, since the slab has under a quarter of that cell's gap. So its figures are unreliable, and none is given as a value.", "The remaining notes are on the crystal's structure and ground state.", "The magnetic order is undecided, since the lowest states are too close to rank with confidence.", "In its magnetic order, a distortion shifts atoms by up to 0.03 Å, which is averaged out in the structure that is given.", "Without a U, the gap in r²SCAN of a compound with moments on an open d shell can be several times too narrow."], "on_the_method": {"known_error": "None applies, since it gives no value."}}, "run_times": {"this_property": ["The learned potential PET-OMat, first guess at the structure, which DFT may not use (36 atoms): 9 s on 4 vCPUs (Intel Xeon).", "The learned potential PET-OMat, screening and relaxations of candidate slabs, 4 runs: from 1.8 min (at most 96 atoms, 1 face) to 4.3 min (at most 200 atoms, 7 faces) on 16 vCPUs, summing to 12 min.", "r²SCAN single point, 26 runs (spin-polarised): from 16 s (36 atoms, 18 k-points) to 9.8 min (108 atoms, 48 k-points, cell with vacuum) on 16 vCPUs (AMD EPYC), summing to 81 min.", "r²SCAN single point, 2 runs (spin-polarised): 4.1 min (72 atoms, 192 k-points) and 11 min (144 atoms, 48 k-points, cell with vacuum) on 32 vCPUs.", "r²SCAN single point, 2 runs (spin-polarised): 4.2 min (36 atoms, 336 k-points) and 8.9 min (72 atoms, 48 k-points, cell with vacuum) on 16 vCPUs.", "r²SCAN single point (36 atoms, 80 k-points, spin-polarised): 4 s on one H100 GPU.", "r²SCAN relaxation in a fixed cell, 2 runs (72 atoms, spin-polarised, cell with vacuum): 1.8 min (5 k-points, 5 steps) and 4.8 min (22 k-points, 4 steps) on 16 vCPUs (AMD EPYC).", "r²SCAN relaxation in a fixed cell, 2 runs (spin-polarised, cell with vacuum, 5 steps): 6.3 min (108 atoms, 22 k-points) and 6.9 min (144 atoms, 12 k-points) on 32 vCPUs (AMD EPYC).", "r²SCAN relaxation in a fixed cell, 5 runs (spin-polarised, cell with vacuum): from 76 s (72 atoms, 5 k-points, 4 steps) to 4.8 min (108 atoms, 7 k-points, 5 steps) on 16 vCPUs (AMD EPYC), summing to 14 min.", "HSE06 single point with band energies (36 atoms, 12 k-points, bands at 5 k-points, spin-polarised): 96 s on 32 vCPUs (AMD EPYC).", "r²SCAN single point with band energies, 4 runs (spin-polarised): from 12 s (36 atoms, 12 k-points, bands at 1 k-point) to 14 min (144 atoms, 12 k-points, bands at 17 k-points, cell with vacuum) on 16 vCPUs (AMD EPYC), summing to 31 min.", "HSE06 single point, 4 runs (72 atoms, spin-polarised, cell with vacuum): from 12 min (5 k-points) to 15 min (6 k-points) on 16 vCPUs (AMD EPYC), summing to 54 min.", "Together these used 72 vCPU-hours and 4 s of an H100.", "These runs were for 6 cuts of its faces together."]}}